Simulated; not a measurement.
{"formula": "Sb2Te3", "space_group": "C2/m", "property": "point defect", "of": {"defect": "Zr on Sb's site", "site": ["Sb", "4i", 0.2352, 0, 0.6837]}, "method": {"name": "HSE06 supercell at one k-point, with the atoms held where r²SCAN+rVV10 left them after a search in PBEsol, and corrected for its size", "program": "VASP 6.6.1, with our DFT code for the band gap and the permittivities, and pydefect 0.10.1 for the correction", "known_error": "Twenty donors' levels were 0.13 eV from measured ones on average, but the eight deeper than 0.1 eV were 0.3 off and the worst 1.2."}, "notes": ["Charges from +1 to −3 were calculated, in a supercell of 50 atoms whose images lie 10.2 Å apart. There, at one mean-value k-point, away from Γ, VASP relaxed 19 defect structures with PBEsol, and then, with r²SCAN+rVV10, the best at each charge that the defect held. A relaxation stops, often at its first step in the second functional, once it is predicted to gain under 4 meV more in the first or 8 meV in the second, and that gain is counted. One that runs out of steps may have up to 50 meV left. The size correction (after Kumagai and Oba) uses a static permittivity of 17 to 183 by axis, from our DFT code's perturbation theory with r²SCAN. That functional gives this crystal a direct gap of only 0.43 eV, so the permittivity is a rough one, from a coarse k-mesh that avoids the points of high symmetry. Of two sites it is on the one that is lowest at a charge of +1, by 0.79 eV in PBEsol. Its other charges were started only there, and on another site its levels may differ.", "Where Zr has a partly filled d or f shell, its levels are less sure, since its structures and spins are r²SCAN's, and a hybrid too can misplace such a shell.", "Only the nearest neighbours are listed, so longer bonds may be left out.", "A shallow level's depth isn't the hybrid's own, since the model takes its mass and permittivity from the study in r²SCAN.", "The remaining notes are on the crystal's structure and ground state.", "Without spin–orbit coupling, a narrow gap in r²SCAN+rVV10 of a compound of Sb, Te, Hg or Tl can be too wide as well as too narrow.", "With spin–orbit coupling a gap in r²SCAN+rVV10 is usually too narrow, so it needn't be nearer the real one than the gap without."], "values": {"host_band_gap_eV": 0.52, "stable_charges": [1, 0], "transition_levels": [{"charges": "+1/0", "above_valence_band_eV": 0.52, "below_conduction_band_eV": 0.0, "kind": "shallow donor"}]}, "structure": {"cell": {"a": 15.457, "b": 4.247, "c": 10.175, "beta": 95.4}, "sites": [["Sb", "4i", 0.0185, 0, 0.2855], ["Sb", "4i", 0.2352, 0, 0.6837], ["Te", "4i", 0.1698, 0, 0.1454], ["Te", "4i", 0.3638, 0, 0.5035], ["Te", "4i", 0.427, 0, 0.1381]], "relaxed_in": "r²SCAN+rVV10", "starting_structure": "a calculated one from the Materials Project"}, "ground_state": {"method": "r²SCAN+rVV10", "program": "our DFT code", "energy_above_hull_meV_per_atom": 35, "magnetic_order": "none"}, "notes_on_the_results": {"notes": ["VASP then ran HSE06 on five of the defect's structures and on the perfect cell, with the atoms held. Those are the states that were stable in r²SCAN or might become so, and the hybrid hasn't tested any other charge. The valence-band top is the perfect cell's highest level, moved by r²SCAN's step from its k-point to the true top, and the gap of 0.5 eV is HSE06's by our DFT code. These values leave out spin–orbit coupling, which narrows the ground state's gap by 0.11 eV.", "As the Fermi level rises through the gap, the defect's charge goes from +1 to 0. (+1/0) is shallow: no deeper state of its electron was found, and a hydrogen-like model with a calculated band mass of 0.16 free-electron masses binds it by under 0.01 eV. No negative state was found to be stable in the gap (though the crossing (+1/−1) lies only 0.05 eV inside the conduction band).", "Counting from the valence-band top, the study from r²SCAN+rVV10's energies, in the same gap, has (+1/−1) at 0.49 eV.", "At a charge of +1, it has 7 Te at 2.92 to 3.11 Å, where Sb had 5 Te at 2.83 to 3.15 Å, and lies 0.4 Å off the site.", "The remaining notes are on the crystal's structure and ground state.", "The crystal lies 35 meV per atom above another structure of this formula, a measured one (COD 9007590) in space group R-3m, whose strongest bonds, judged by their lengths, form layers."]}, "run_times": {"this_property": ["Our DFT code, r²SCAN single point, 2 runs (10 atoms): 9 s (36 k-points) and 16 s (120 k-points) on 4 vCPUs (AMD EPYC).", "Our DFT code, r²SCAN single point with band energies, 4 runs (10 atoms, 81 k-points): from 7 s (bands at 68 k-points) to 13 s (bands at 132 k-points) on 16 vCPUs (AMD EPYC), summing to 39 s.", "Our DFT code, r²SCAN single point with band energies, 3 runs (10 atoms): from 7 s (60 k-points, bands at 4 k-points) to 18 s (81 k-points, bands at 30 k-points) on 4 vCPUs (AMD EPYC), summing to 38 s.", "Our DFT code, HSE06 single point with band energies (10 atoms, 60 k-points, bands at 11 k-points): 5.7 min on 16 vCPUs (AMD EPYC).", "Our DFT code, r²SCAN DFPT permittivity and Born charges with their ground state (10 atoms, 30 k-points): 2.9 min on 16 vCPUs (AMD EPYC).", "Our DFT code, r²SCAN DFPT Γ-point phonons with their ground state (10 atoms, 30 k-points): 6.9 min on 16 vCPUs (AMD EPYC).", "pydefect, finite-size charge corrections, 24 runs: 2 to 5 s each on 4 vCPUs, summing to 63 s.", "Its runs, timed or not, include those on the perfect crystal, and the semilocal search for the defect's structures."]}}